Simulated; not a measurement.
{"material": "Ce(111) on Al-ended Ti₃AlC₂(0001) (312 MAX structure)", "family": "metal films on conducting carbides and nitrides", "design": {"metal": "Ce(111)", "substrate": "Ti3AlC2(0001):Al"}, "method": "The DFT code. r²SCAN+rVV10 with PAW at 450 eV, with spin where the film is Fe, Co, Ni or Cr. A film of four planes (six for Ga, Sb and Bi) is strained to share a cell with the ceramic's slab, usually of up to 140 atoms. PET-MAD picks the best of 16 placings, and DFT relaxes the ceramic's upper half and the film's two nearest planes, with the rest of the film rigid. Each material's crystal and surface energy were calculated once beforehand, and aren't among a design's timed runs.", "check_against_measurements": {"summary": "The work of adhesion was compared with published wetting, mostly read at second hand (Samsonov 1980, Xiao 1996, Nicholas 1998, Frage 2002, and others). Nearly all is of liquid drops, whose works were divided by 0.78, the median ratio of the liquids' measured tensions to the calculated surface energies. Only six pairs on these crystals were scored, too few for a verdict. Changes between Ag, Cu, Co and Ni on TiN were 0.89 J/m² off, against 1.68 for predicting none. The one change of substrate was 2.7 J/m² off, against a single doubtful angle for Co on ZrN, so the least change is supported only for a change of metal. On TiN and TiC, Ag, Cu, Co and Sn came out 0.5 to 1.2 J/m² too high. Pairs that reacted in the laboratory or were disputed were left out, though some are allowed here, such as Co on TiC. The angle was not scored, and the height is unchecked. Those six are all on the rock salt structure. Two that were found later, Cu on Mo₂C and Ag on Ti₂SnC, were missed by 0.1 and 0.2 J/m². The second was calculated to wet fully, so its value is just twice silver's surface energy. The other structures are unchecked, as are films of Sb, Bi and compounds.", "properties": {"work of adhesion": {"bar": "missed, with an error in a change of 1.30 J/m² where at most 0.45 was allowed, on 4 independent changes where 8 were needed", "least_change_taken_as_resolved": "1.5 J/m²"}}}, "no_result": "A structure did not settle.", "run_times": ["search of a film's placings with PET-MAD (204 atoms): 172 s on 16 vCPUs (AMD EPYC).", "r²SCAN+rVV10 relaxation of a slab, 7 runs (204 atoms): 4,838 to 6,245 s each on 60 vCPUs (AMD EPYC, Intel Xeon).", "r²SCAN+rVV10 relaxation of a slab (156 atoms): 95 s on 16 vCPUs (Intel Xeon).", "r²SCAN+rVV10 relaxation of a slab (48 atoms): 4,340 s on 16 vCPUs (Intel Xeon)."]}